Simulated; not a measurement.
{"formula": "Li2CuNiF6", "space_group": "P2_1/c", "property": "magnetic ground state among collinear orders", "method": {"name": "r²SCAN+U (U = 2.4 eV on Ni)", "program": "dft", "known_error": "On oxides and halides with a U in our tests, it told rightly whether a magnet has a net moment or is an antiferromagnet in 158 of 184, missed measured ordered moments by 0.3 μB on average, and gave an order to 10 of 11 that really have none. Its competing phases and elements may have used any of our builds. Put on one zero, their energies agreed within 0.13 meV per atom in nine of ten, but about one magnetic run in fifty ended in another state."}, "notes": ["The moments are spins alone, and a site's is that within a sphere whose radius is about 0.4 of its atom's shortest bond."], "caution": "Some of these results are doubtful; see the notes after them.", "values": {"magnetic_order": "antiferromagnetic", "kind_of_order_is_decided_in_this_method": false, "net_moment_μB_per_formula_unit": 0.0, "site_moments_μB": {"Cu": [0.76, -0.76], "Ni": [1.74, -1.74]}, "list_of_orders": [{"order": "the ground state's order (spins opposed in all of the Cu–Ni pairs at 3.57 Å, none at 3.95 Å and none of the Cu–Cu pairs at 4.98 Å)", "energy_meV_per_magnetic_atom": -22}, {"order": "spins opposed in all of the Cu–Ni pairs at 3.57 Å, half at 3.95 Å and none of the Cu–Cu pairs at 4.98 Å", "energy_meV_per_magnetic_atom": -22}, {"order": "Cu opposed to Ni (spins opposed in all of the Cu–Ni pairs at 3.57 Å, all at 3.95 Å and none of the Cu–Cu pairs at 4.98 Å)", "energy_meV_per_magnetic_atom": -22}, {"order": "parallel spins", "energy_meV_per_magnetic_atom": 0}]}, "structure": {"cell": {"a": 4.978, "b": 5.119, "c": 9.222, "beta": 121.16}, "sites": [["Li", "4e", 0.2475, 0.034, 0.739], ["Cu", "2a", 0, 0, 0], ["Ni", "2d", 0.5, 0, 0.5], ["F", "4e", 0.0958, 0.1799, 0.4364], ["F", "4e", 0.234, 0.6728, 0.4112], ["F", "4e", 0.4141, 0.109, 0.2723]], "relaxed_in": "r²SCAN+U (U = 2.4 eV on Ni)", "starting_structure": "a calculated one from the Alexandria database"}, "ground_state": {"method": "r²SCAN+U", "program": "dft", "energy_above_hull_meV_per_atom": 26}, "notes_on_the_results": {"notes": ["By their coarse meshes of k-points, the list's energies can be several meV off.", "The magnetic order is undecided, since the lowest states are too close to rank with confidence. One of them has a net moment of 1.0 μB per formula unit, and the values are for another. Spins are opposed in all of the Cu–Ni pairs at 3.57 Å and in none at 3.95 Å. The spins form alternating (010) layers, 2.6 Å apart.", "This is the lowest state found from 20 collinear starts. The list's distances and energies, per Cu or Ni atom, are from rougher runs with fewer k-points, on the structure relaxed from parallel spins. With the full k-points, and relaxed only where that promised a gain, this state lies 22 meV per Cu or Ni atom below parallel spins. Relaxing this order promised next to no gain, so its structure is the one to which the parallel start relaxed. The gap depends on the order: in r²SCAN+U and on the same k-points, another state, with a net moment of 1.0 μB per formula unit, has a gap that is 0.12 eV narrower. The list leaves out further states, from −12.6 up.", "The crystal has moments on Cu, which has no U, and in our tests on such compounds the gap in r²SCAN+U was typically a third of HSE06's."]}}